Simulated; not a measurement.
{"formula": "CsDyZnS3", "space_group": "Cmcm", "property": "orbital make-up of the electronic states", "method": {"name": "r²SCAN+rVV10, with Löwdin's projections of the states", "program": "our DFT code", "known_error": "In our tests on 61 crystals, our DFT code and VASP agreed within 0.05 eV on a centre and 1 point on a share nine times in ten, but another choice of orbitals often changes a share by 10 to 60% of itself, and typically moves a centre by 0.1 eV, or by 0.3 for an early metal's d and 0.7 for a metal's p."}, "notes": ["Our DFT code projects the states on free atoms' orbitals, made orthogonal by Löwdin's method, and our own script averages over energy, so counts and shares are approximate.", "A shell's centre is the mean energy of the middle 80% of its filled states, over all its element's atoms, and its marks are the means around their 10% and 90% points. Its count includes its share of the bonds, so a formally empty shell has one too.", "In our tests against measurement (in arXiv:1505.05245 and arXiv:2007.11150), r²SCAN put the d states of Zn and Cd 1.6 to 3.2 eV too high.", "Energies are from the valence-band top, and states are counted down to −17 eV. A shell may have gaps between its marks, so its centre is a mean and needn't be a level. Weight in a distant band can pull a mark far out, and the centre too.", "The shares of the highest filled and the lowest empty state are means over any states that are degenerate with them. Those within 0.3 eV can differ, since a flatter band nearby can outweigh that state.", "The rest of the states lies in shells that aren't named, such as most elements' outer s, or in no orbital, as between the atoms. Most metals' empty p shells aren't projected on, so their neighbours' counts and shares take in part of that weight.", "The empty d shell of Cs isn't projected on, so the other atoms' shares take in part of that weight.", "The d shell of Dy is wide enough to take in part of the neighbours' states, so its weight in the filled states can be too high.", "These states are calculated without spin–orbit coupling, which would split Cs 5p.", "The remaining notes are on the crystal's structure and ground state.", "Dy is calculated as trivalent, with its 4f electrons held in the core, so their moment and levels are left out. Its PAW file is pslibrary's, regenerated with an added f projector that was set by agreement with VASP.", "The gap in r²SCAN+rVV10 is usually too narrow, but the 4f levels that are left out, above all Pr's and Tb's, can really lie inside a wide gap, and make the real one narrower still."], "structure": {"cell": {"a": 3.981, "b": 15.272, "c": 10.502}, "sites": [["Cs", "4c", 0, 0.2611, 0.25], ["Dy", "4a", 0, 0, 0], ["Zn", "4c", 0, 0.5413, 0.25], ["S", "4c", 0, 0.9498, 0.25], ["S", "8f", 0, 0.384, 0.56]], "relaxed_in": "r²SCAN+rVV10", "starting_structure": "a calculated one, made by putting other elements into a structure from the Materials Project or the Crystallography Open Database and relaxing it with the learned potential PET-OMat"}, "values": {"filled_shells": {"Cs 5p": {"electrons_per_atom": 6.0, "centre_eV": -7.51, "lower_mark_eV": -7.9, "upper_mark_eV": -7.1}, "Dy 5d": {"electrons_per_atom": 1.9, "centre_eV": null, "lower_mark_eV": null, "upper_mark_eV": -1.1}, "Zn 3d": {"electrons_per_atom": 10.0, "centre_eV": -6.09, "lower_mark_eV": -6.2, "upper_mark_eV": -5.7}, "S 3p": {"electrons_per_atom": 5.0, "centre_eV": -1.7, "lower_mark_eV": -3.8, "upper_mark_eV": -0.5}}, "shares_within_0.3_eV_of_the_valence_band_top_percent": {"S 3p": 94, "Zn 3d": 2, "Dy 5d": 1, "the rest": 3}, "shares_within_0.3_eV_of_the_conduction_band_bottom_percent": {"Dy 5d": 64, "S 3p": 10, "the rest": 26}, "shares_of_the_highest_filled_state_percent": {"S 3p": 96, "Zn 3d": 2, "the rest": 2}, "shares_of_the_lowest_empty_state_percent": {"Dy 5d": 64, "S 3p": 8, "the rest": 27}}, "ground_state": {"method": "r²SCAN+rVV10", "program": "our DFT code", "energy_above_hull_meV_per_atom": 0, "magnetic_order_without_4f_moments": "none"}, "notes_on_the_results": {"notes": ["Part of Dy 5d lies far down, among the s bands, which pull its lower mark down to −11.6 eV, and can pull its centre too, which comes out at −3.40 eV, so neither is given as a value.", "The highest energy at which Cs 5p holds most of the states is −7.03 eV, and the next band begins 0.75 eV above that."]}, "run_times": {"this_property": ["Our DFT code, r²SCAN+rVV10 single point with density of states (12 atoms, 147 k-points, 1,350-point k-mesh for the density of states): 86 s on 16 vCPUs (Intel Xeon)."]}}